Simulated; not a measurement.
{"formula": "RaHfSe3", "space_group": "C2/m", "property": "electric field gradients and quadrupole couplings", "method": {"name": "r²SCAN+rVV10", "program": "dft", "known_error": "In our tests on 74 crystals, 83 quadrupole couplings of various elements lay typically 10% from the measured ones, and within 25% four times in five, though small ones can be far off."}, "notes": ["The gradients are for atoms at rest. Vzz is the tensor's principal value of largest size. A coupling is the size of eQVzz/h, for the isotope's tabulated quadrupole moment Q (Stone, IAEA, INDC(NDS)-0833, 2021). A site's number counts its element's sites in the structure's order.", "Spin–orbit coupling is left out, which can move the gradients at and beside Hf. In our tests it moved some heavy elements' by next to nothing, and Bi's in Bi₂Se₃ by over half.", "We haven't compared a gradient at Ra with measurement, so the known error doesn't cover it.", "The remaining notes are on the crystal's structure and ground state.", "Nearly all the compounds of Ra from which the hull is built are copies of like elements' compounds, so a missing competing phase is likelier than usual.", "The ground state's two gaps alone don't show whether spin–orbit coupling has inverted the bands.", "With spin–orbit coupling a gap in r²SCAN+rVV10 is usually too narrow, unless the bands are inverted, so it needn't be nearer the real one than the gap without."], "caution": "The crystal's structure or ground state is in some doubt; see the notes after the results.", "values": {"sites": {"Ra": {"Vzz_1e21_V_per_m2": 11.2, "asymmetry": 0.35}, "Hf1": {"Vzz_1e21_V_per_m2": -12.4, "asymmetry": 0.44, "Vzz_axis": "at 43° to its shortest bond (to Se)", "isotope": "177Hf", "quadrupole_coupling_size_MHz": 1010, "highest_NQR_line_MHz": 212}, "Hf2": {"Vzz_1e21_V_per_m2": -11.9, "asymmetry": 0.25, "Vzz_axis": "at 60° to its shortest bond (to Se)", "isotope": "177Hf", "quadrupole_coupling_size_MHz": 970, "highest_NQR_line_MHz": 207}, "Se1": {"Vzz_1e21_V_per_m2": -3.51, "asymmetry": 0.22}, "Se2": {"Vzz_1e21_V_per_m2": -4.57, "asymmetry": 0.39}}}, "structure": {"cell": {"a": 12.56, "b": 7.247, "c": 6.441, "beta": 97.57}, "sites": [["Ra", "4i", 0.3362, 0, 0.2565], ["Hf", "2a", 0, 0, 0], ["Hf", "2c", 0, 0, 0.5], ["Se", "4i", 0.17, 0, 0.7936], ["Se", "8j", 0.0864, 0.2531, 0.2724]], "relaxed_in": "r²SCAN+rVV10", "starting_structure": "a guess, made by putting other elements into another crystal's structure, with its cell estimated from like compounds, by learned potentials and a fit to DFT's volumes"}, "ground_state": {"method": "r²SCAN+rVV10", "program": "dft", "energy_above_hull_meV_per_atom": 0, "magnetic_order": "none"}, "notes_on_the_results": {"notes": ["The remaining notes are on the crystal's structure and ground state.", "The crystal's relaxation began in space group P-1 with 10 atoms in the primitive cell, and ended within 0.03 Å of the higher symmetry of space group C2/m.", "In r²SCAN+rVV10, a gap as narrow as this crystal's is often half the real one, or less."]}, "run_times": {"this_property": ["r²SCAN+rVV10 single point with electric field gradients (10 atoms, 140 k-points): 31 s on 16 vCPUs (Intel Xeon)."]}}